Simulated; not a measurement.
{"formula": "Zr2Co2Sn", "space_group": "Cmmm", "property": "altermagnetism and spin splitting", "method": {"name": "r²SCAN", "program": "dft", "known_error": "Its classing of a given order agreed with a second analysis for all 137 antiferromagnets in our tests, so it is as sure as the calculated order and structure."}, "notes": ["The values leave out spin–orbit coupling.", "The remaining notes are on the crystal's structure and ground state.", "r²SCAN puts the magnetic metals Cr, Fe and Co too low in energy beside many of their compounds, so one that has been made can seem unstable, most of all where that element is among its competing phases.", "A non-collinear magnetic order, of which none was calculated, may be lower.", "r²SCAN can give a metal moments that are too large, or that the real one lacks, and can choose the wrong order."], "caution": "The crystal's structure or ground state is in some doubt; see the notes after the results.", "structure": {"cell": {"a": 4.014, "b": 13.277, "c": 3.32}, "sites": [["Zr", "4i", 0, 0.1394, 0], ["Co", "4j", 0, 0.3011, 0.5], ["Sn", "2c", 0.5, 0, 0.5]], "relaxed_in": "r²SCAN", "starting_structure": "a calculated one from the Alexandria database"}, "values": {"is_altermagnet": false, "largest_spin_moment_within_a_sphere_μB": 1.22}, "ground_state": {"method": "r²SCAN", "program": "dft", "energy_above_hull_meV_per_atom": 48, "magnetic_order": "antiferromagnetic"}, "notes_on_the_results": {"notes": ["In the calculated order, spins are opposed in half of the Co–Co pairs at 2.42 Å and in none at 3.32 Å. The real crystal's pattern can be another.", "It isn't an altermagnet, since a translation takes one spin's atoms to the other's, which makes the two spins' bands the same at every k-point. None of the orders that were searched is one.", "The remaining notes are on the crystal's structure and ground state.", "Another structure of this formula, one built by analogy in space group P4/mbm, lies 28 meV per atom below the crystal.", "In its magnetic order, a distortion strains the crystal by up to 0.6% and shifts atoms by up to 0.03 Å, which is averaged out in the structure that is given."]}}